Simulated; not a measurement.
{"material": "amorphous SmYO₃ on GaN", "family": "amorphous insulators on GaN and silicon carbide", "design": {"channel": "GaN", "host": "Sm", "guest": "Y", "share": 0.5, "nitrogen": 0}, "what": "one periodic stack of amorphous SmYO₃ and GaN(0001), with two interfaces", "formula": "Ga120Sm20Y20H18N120O69", "method": "Quenched from the melt with the learned potential PET-MAD, and partly relaxed in r²SCAN (our DFT code) with the channel's inner planes held. The barriers use this stack's line-up, HSE06 edges for the channel, and dielectric-dependent PBE0 edges for the vibrating glass. The channel is two mirrored halves, whose backs are capped with hydrogen and face each other across a gap.", "check_against_measurements": {"summary": "Barriers for holes were compared with 18 photoemission values from three groups, mostly of simple oxides on GaN. A change of insulator within one group's values was 0.63 eV off, against 1.03 eV for predicting no change, but among the metal oxides alone it was hardly better than predicting no change. Barriers for electrons failed the same check (1.6 eV off, no better than no change), and oxynitrides, the interface's own dipole and the other properties are unchecked.", "properties": {"barrier for holes": {"bar": "missed, with an error in a change of 0.63 eV, where 0.5 was allowed and predicting no change gives 1.03", "least_change_taken_as_resolved": "0.65 eV"}}, "failed": {"barrier for electrons": "an error in a change of 1.63 eV, against a bar of 0.50 and 1.60 for predicting no change"}}, "known_limit": "Against 12 measured cases on GaN and SiC, ten of this method's conduction edges were within about 0.8 eV, as often high as low. MgO's was about 3 eV too low, and that of an oxide of Al and Ti 1.5 eV too high. So a change in the barrier for electrons between insulators was no better than predicting none. Where our DFT code holds a lanthanide's 4f shell in the core, it uses pslibrary's PAW files with an added f projector. That projector was set by agreement with VASP, so a repeat in VASP isn't wholly independent.", "caveats": ["The learned potential treated Sm as Y. DFT has Sm with its 4f shell in the core, so the edges leave out any 4f levels.", "By our own rule, a cell is partly crystallised if its cations' strongest Bragg peak is over half a perfect crystal's. Glassy ones have 0.15 to 0.4 of it, and some lie between.", "The hybrid's gaps of these glasses can miss those of real films by about 2 eV either way. Silica's is 9.9 eV against a measured 8.9 (Afanas'ev and Stesmans, 2000), and MgO's barriers on GaN are 2.3 eV for holes and 0.1 for electrons, against a measured 1.2 and 2.8 (Supardan and colleagues, 2019)."], "quench_ps": 13.8, "partly_crystallised": false, "strongest_bragg_peak_of_the_cations": 0.377, "barriers_ev": {"electrons": 0.887, "holes": 1.385}, "r2scan_gap_at_one_k_point_ev": 1.812, "largest_force_left_ev_angstrom": 0.064, "structure_from_learned_potential": {"lattice_angstrom": [[9.567, 5.524, 0.0], [-9.567, 5.524, 0.0], [0.0, 0.0, 45.803]], "sites_fractional": [["Ga", 0.9989, 0.5021, 0.6129], ["Ga", 0.1693, 0.839, 0.613], ["Ga", 0.9913, 0.9953, 0.6156], ["Ga", 0.1648, 0.3367, 0.6138], ["Ga", 0.3321, 0.6725, 0.6135], ["Ga", 0.3328, 0.1702, 0.6138], ["Ga", 0.4995, 0.5002, 0.6123], ["Ga", 0.6647, 0.833, 0.6122], ["Ga", 0.4976, 0.0034, 0.61], ["Ga", 0.6671, 0.3316, 0.6126], ["Ga", 0.833, 0.6658, 0.604], ["Ga", 0.8328, 0.1685, 0.6124], ["N", 0.1647, 0.6696, 0.5987], ["N", 0.3307, 0.0045, 0.5977], ["N", 0.161, 0.1651, 0.6005], ["N", 0.3327, 0.5032, 0.5993], ["N", 0.4992, 0.8342, 0.5982], ["N", 0.4997, 0.3341, 0.5986], ["N", 0.666, 0.6674, 0.5979], ["N", 0.8314, 0.9999, 0.5988], ["N", 0.668, 0.168, 0.5974], ["N", 0.8334, 0.4997, 0.5974], ["N", 0.9997, 0.8352, 0.5988], ["N", 0.9992, 0.336, 0.5988], ["Ga", 0.1667, 0.6671, 0.5563], ["Ga", 0.333, 0.0011, 0.5556], ["Ga", 0.166, 0.1665, 0.5572], ["Ga", 0.3326, 0.5003, 0.5565], ["Ga", 0.4995, 0.8329, 0.5558], ["Ga", 0.4996, 0.3328, 0.5562], ["Ga", 0.6645, 0.6667, 0.5548], ["Ga", 0.8337, 0.0003, 0.5563], ["Ga", 0.6673, 0.1669, 0.5555], ["Ga", 0.8335, 0.4978, 0.5547], ["Ga", 0.0025, 0.8363, 0.5554], ["Ga", 0.0002, 0.3334, 0.5562], ["N", 0.0, 0.5, 0.5419], ["N", 0.1667, 0.8333, 0.5419], ["N", 0.0, 0.0, 0.5419], ["N", 0.1667, 0.3333, 0.5419], ["N", 0.3333, 0.6667, 0.5419], ["N", 0.3333, 0.1667, 0.5419], ["N", 0.5, 0.5, 0.5419], ["N", 0.6667, 0.8333, 0.5419], ["N", 0.5, 0.0, 0.5419], ["N", 0.6667, 0.3333, 0.5419], ["N", 0.8333, 0.6667, 0.5419], ["N", 0.8333, 0.1667, 0.5419], ["Ga", 0.0, 0.5, 0.4992], ["Ga", 0.1667, 0.8333, 0.4992], ["Ga", 0.0, 0.0, 0.4992], ["Ga", 0.1667, 0.3333, 0.4992], ["Ga", 0.3333, 0.6667, 0.4992], ["Ga", 0.3333, 0.1667, 0.4992], ["Ga", 0.5, 0.5, 0.4992], ["Ga", 0.6667, 0.8333, 0.4992], ["Ga", 0.5, 0.0, 0.4992], ["Ga", 0.6667, 0.3333, 0.4992], ["Ga", 0.8333, 0.6667, 0.4992], ["Ga", 0.8333, 0.1667, 0.4992], ["N", 0.1667, 0.6667, 0.4852], ["N", 0.3333, 1.0, 0.4852], ["N", 0.1667, 0.1667, 0.4852], ["N", 0.3333, 0.5, 0.4852], ["N", 0.5, 0.8333, 0.4852], ["N", 0.5, 0.3333, 0.4852], ["N", 0.6667, 0.6667, 0.4852], ["N", 0.8333, 1.0, 0.4852], ["N", 0.6667, 0.1667, 0.4852], ["N", 0.8333, 0.5, 0.4852], ["N", 0.0, 0.8333, 0.4852], ["N", 1.0, 0.3333, 0.4852], ["Ga", 0.1667, 0.6667, 0.4425], ["Ga", 0.3333, 1.0, 0.4425], ["Ga", 0.1667, 0.1667, 0.4425], ["Ga", 0.3333, 0.5, 0.4425], ["Ga", 0.5, 0.8333, 0.4425], ["Ga", 0.5, 0.3333, 0.4425], ["Ga", 0.6667, 0.6667, 0.4425], ["Ga", 0.8333, 1.0, 0.4425], ["Ga", 0.6667, 0.1667, 0.4425], ["Ga", 0.8333, 0.5, 0.4425], ["Ga", 0.0, 0.8333, 0.4425], ["Ga", 1.0, 0.3333, 0.4425], ["N", 0.0, 0.5, 0.4285], ["N", 0.1667, 0.8333, 0.4285], ["N", 0.0, 0.0, 0.4285], ["N", 0.1667, 0.3333, 0.4285], ["N", 0.3333, 0.6667, 0.4285], ["N", 0.3333, 0.1667, 0.4285], ["N", 0.5, 0.5, 0.4285], ["N", 0.6667, 0.8333, 0.4285], ["N", 0.5, 0.0, 0.4285], ["N", 0.6667, 0.3333, 0.4285], ["N", 0.8333, 0.6667, 0.4285], ["N", 0.8333, 0.1667, 0.4285], ["Ga", 0.0, 0.5, 0.3858], ["Ga", 0.1667, 0.8333, 0.3858], ["Ga", 0.0, 0.0, 0.3858], ["Ga", 0.1667, 0.3333, 0.3858], ["Ga", 0.3333, 0.6667, 0.3858], ["Ga", 0.3333, 0.1667, 0.3858], ["Ga", 0.5, 0.5, 0.3858], ["Ga", 0.6667, 0.8333, 0.3858], ["Ga", 0.5, 0.0, 0.3858], ["Ga", 0.6667, 0.3333, 0.3858], ["Ga", 0.8333, 0.6667, 0.3858], ["Ga", 0.8333, 0.1667, 0.3858], ["N", 0.1667, 0.6667, 0.3718], ["N", 0.3333, 1.0, 0.3718], ["N", 0.1667, 0.1667, 0.3718], ["N", 0.3333, 0.5, 0.3718], ["N", 0.5, 0.8333, 0.3718], ["N", 0.5, 0.3333, 0.3718], ["N", 0.6667, 0.6667, 0.3718], ["N", 0.8333, 1.0, 0.3718], ["N", 0.6667, 0.1667, 0.3718], ["N", 0.8333, 0.5, 0.3718], ["N", 0.0, 0.8333, 0.3718], ["N", 1.0, 0.3333, 0.3718], ["H", 0.3333, 1.0, 0.3495], ["H", 0.1667, 0.1667, 0.3495], ["H", 0.3333, 0.5, 0.3495], ["H", 0.5, 0.8333, 0.3495], ["H", 0.6667, 0.6667, 0.3495], ["H", 0.6667, 0.1667, 0.3495], ["H", 0.8333, 0.5, 0.3495], ["H", 0.0, 0.8333, 0.3495], ["H", 1.0, 0.3333, 0.3495], ["Ga", 0.0028, 0.4997, 0.9995], ["Ga", 0.1681, 0.8349, 0.0019], ["Ga", 0.0037, 0.0017, 0.9978], ["Ga", 0.1769, 0.343, 0.9984], ["Ga", 0.34, 0.6694, 0.0006], ["Ga", 0.3333, 0.1657, 0.9982], ["Ga", 0.5056, 0.4956, 0.0], ["Ga", 0.6664, 0.8308, 0.9991], ["Ga", 0.5058, 0.9987, 0.0002], ["Ga", 0.6707, 0.3302, 0.0], ["Ga", 0.8357, 0.6645, 0.9993], ["Ga", 0.8422, 0.1652, 0.9976], ["N", 0.1699, 0.6664, 0.0139], ["N", 0.338, 0.0017, 0.0138], ["N", 0.1685, 0.1694, 0.0124], ["N", 0.3419, 0.5037, 0.0142], ["N", 0.5042, 0.8336, 0.0147], ["N", 0.5021, 0.3275, 0.0138], ["N", 0.6694, 0.6658, 0.0137], ["N", 0.8359, 0.9974, 0.0127], ["N", 0.6754, 0.1663, 0.0135], ["N", 0.8357, 0.4988, 0.0137], ["N", 0.9995, 0.8346, 0.0138], ["N", 0.0056, 0.3343, 0.0131], ["Ga", 0.1671, 0.6662, 0.0566], ["Ga", 0.3346, 0.001, 0.0564], ["Ga", 0.1668, 0.1671, 0.0556], ["Ga", 0.3344, 0.5002, 0.0565], ["Ga", 0.5008, 0.8334, 0.0568], ["Ga", 0.5, 0.3322, 0.0564], ["Ga", 0.667, 0.6668, 0.0562], ["Ga", 0.8338, 0.9998, 0.0558], ["Ga", 0.6685, 0.1668, 0.0561], ["Ga", 0.8337, 0.5, 0.0564], ["Ga", 0.9992, 0.8338, 0.0564], ["Ga", 0.0006, 0.3331, 0.0559], ["N", 0.0, 0.5, 0.0707], ["N", 0.1667, 0.8333, 0.0707], ["N", 0.0, 0.0, 0.0707], ["N", 0.1667, 0.3333, 0.0707], ["N", 0.3333, 0.6667, 0.0707], ["N", 0.3333, 0.1667, 0.0707], ["N", 0.5, 0.5, 0.0707], ["N", 0.6667, 0.8333, 0.0707], ["N", 0.5, 0.0, 0.0707], ["N", 0.6667, 0.3333, 0.0707], ["N", 0.8333, 0.6667, 0.0707], ["N", 0.8333, 0.1667, 0.0707], ["Ga", 0.0, 0.5, 0.1134], ["Ga", 0.1667, 0.8333, 0.1134], ["Ga", 0.0, 0.0, 0.1134], ["Ga", 0.1667, 0.3333, 0.1134], ["Ga", 0.3333, 0.6667, 0.1134], ["Ga", 0.3333, 0.1667, 0.1134], ["Ga", 0.5, 0.5, 0.1134], ["Ga", 0.6667, 0.8333, 0.1134], ["Ga", 0.5, 0.0, 0.1134], ["Ga", 0.6667, 0.3333, 0.1134], ["Ga", 0.8333, 0.6667, 0.1134], ["Ga", 0.8333, 0.1667, 0.1134], ["N", 0.1667, 0.6667, 0.1274], ["N", 0.3333, 1.0, 0.1274], ["N", 0.1667, 0.1667, 0.1274], ["N", 0.3333, 0.5, 0.1274], ["N", 0.5, 0.8333, 0.1274], ["N", 0.5, 0.3333, 0.1274], ["N", 0.6667, 0.6667, 0.1274], ["N", 0.8333, 1.0, 0.1274], ["N", 0.6667, 0.1667, 0.1274], ["N", 0.8333, 0.5, 0.1274], ["N", 0.0, 0.8333, 0.1274], ["N", 1.0, 0.3333, 0.1274], ["Ga", 0.1667, 0.6667, 0.1701], ["Ga", 0.3333, 1.0, 0.1701], ["Ga", 0.1667, 0.1667, 0.1701], ["Ga", 0.3333, 0.5, 0.1701], ["Ga", 0.5, 0.8333, 0.1701], ["Ga", 0.5, 0.3333, 0.1701], ["Ga", 0.6667, 0.6667, 0.1701], ["Ga", 0.8333, 1.0, 0.1701], ["Ga", 0.6667, 0.1667, 0.1701], ["Ga", 0.8333, 0.5, 0.1701], ["Ga", 0.0, 0.8333, 0.1701], ["Ga", 1.0, 0.3333, 0.1701], ["N", 0.0, 0.5, 0.1841], ["N", 0.1667, 0.8333, 0.1841], ["N", 0.0, 0.0, 0.1841], ["N", 0.1667, 0.3333, 0.1841], ["N", 0.3333, 0.6667, 0.1841], ["N", 0.3333, 0.1667, 0.1841], ["N", 0.5, 0.5, 0.1841], ["N", 0.6667, 0.8333, 0.1841], ["N", 0.5, 0.0, 0.1841], ["N", 0.6667, 0.3333, 0.1841], ["N", 0.8333, 0.6667, 0.1841], ["N", 0.8333, 0.1667, 0.1841], ["Ga", 0.0, 0.5, 0.2268], ["Ga", 0.1667, 0.8333, 0.2268], ["Ga", 0.0, 0.0, 0.2268], ["Ga", 0.1667, 0.3333, 0.2268], ["Ga", 0.3333, 0.6667, 0.2268], ["Ga", 0.3333, 0.1667, 0.2268], ["Ga", 0.5, 0.5, 0.2268], ["Ga", 0.6667, 0.8333, 0.2268], ["Ga", 0.5, 0.0, 0.2268], ["Ga", 0.6667, 0.3333, 0.2268], ["Ga", 0.8333, 0.6667, 0.2268], ["Ga", 0.8333, 0.1667, 0.2268], ["N", 0.1667, 0.6667, 0.2408], ["N", 0.3333, 1.0, 0.2408], ["N", 0.1667, 0.1667, 0.2408], ["N", 0.3333, 0.5, 0.2408], ["N", 0.5, 0.8333, 0.2408], ["N", 0.5, 0.3333, 0.2408], ["N", 0.6667, 0.6667, 0.2408], ["N", 0.8333, 1.0, 0.2408], ["N", 0.6667, 0.1667, 0.2408], ["N", 0.8333, 0.5, 0.2408], ["N", 0.0, 0.8333, 0.2408], ["N", 1.0, 0.3333, 0.2408], ["H", 0.3333, 1.0, 0.2631], ["H", 0.1667, 0.1667, 0.2631], ["H", 0.3333, 0.5, 0.2631], ["H", 0.5, 0.8333, 0.2631], ["H", 0.6667, 0.6667, 0.2631], ["H", 0.6667, 0.1667, 0.2631], ["H", 0.8333, 0.5, 0.2631], ["H", 0.0, 0.8333, 0.2631], ["H", 1.0, 0.3333, 0.2631], ["O", 0.3364, 0.9414, 0.9131], ["O", 0.6698, 0.1486, 0.909], ["Sm", 0.1539, 0.2305, 0.8044], ["Sm", 0.3503, 0.0186, 0.6808], ["O", 0.2272, 0.4155, 0.8328], ["Sm", 0.8372, 0.7387, 0.7989], ["O", 0.5115, 0.4744, 0.9603], ["Y", 0.8723, 0.531, 0.739], ["O", 0.1489, 0.8645, 0.8552], ["O", 0.675, 0.3199, 0.9588], ["O", 0.8047, 0.3197, 0.7211], ["Y", 0.1602, 0.4208, 0.7467], ["O", 0.3061, 0.9895, 0.76], ["O", 0.8331, 0.1658, 0.6529], ["O", 0.0573, 0.7964, 0.7865], ["O", 0.3504, 0.6832, 0.9598], ["O", 0.97, 0.97, 0.6555], ["O", 0.3355, 0.1829, 0.6544], ["O", 0.4731, 0.768, 0.8938], ["Sm", 0.5992, 0.1646, 0.7407], ["O", 0.1116, 0.1062, 0.762], ["O", 0.1581, 0.1236, 0.8937], ["O", 0.7898, 0.916, 0.8929], ["O", 0.0274, 0.2242, 0.7143], ["O", 0.007, 0.5041, 0.9588], ["Sm", 0.1421, 0.6748, 0.6783], ["O", 0.0081, 0.0041, 0.9556], ["Sm", 0.2282, 0.7527, 0.7713], ["Sm", 0.8251, 0.8185, 0.9345], ["Y", 0.3381, 0.85, 0.8728], ["O", 0.3405, 0.8501, 0.8112], ["O", 0.6858, 0.2621, 0.818], ["O", 0.9913, 0.2645, 0.7807], ["Sm", 0.5331, 0.5193, 0.7422], ["O", 0.6881, 0.3461, 0.6513], ["O", 0.0562, 0.5319, 0.7651], ["O", 0.9932, 0.5074, 0.6532], ["Sm", 0.952, 0.3327, 0.6836], ["Y", 0.9852, 0.9513, 0.8681], ["O", 0.2892, 0.4262, 0.8974], ["O", 0.7121, 0.5581, 0.7107], ["Y", 0.5675, 0.9816, 0.8149], ["Y", 0.6648, 0.254, 0.8706], ["O", 0.0531, 0.7167, 0.7196], ["Sm", 0.3523, 0.5298, 0.6787], ["Sm", 0.8571, 0.3252, 0.9327], ["O", 0.3214, 0.6797, 0.6535], ["O", 0.9824, 0.4891, 0.843], ["Sm", 0.492, 0.1461, 0.9355], ["Y", 0.3583, 0.3144, 0.8698], ["Sm", 0.1677, 0.9751, 0.9294], ["Y", 0.0808, 0.2165, 0.9306], ["Y", 0.5746, 0.3819, 0.8058], ["Y", 0.9635, 0.6475, 0.8718], ["Y", 0.9085, 0.4, 0.8023], ["Y", 0.5586, 0.3752, 0.6789], ["Sm", 0.2202, 0.9745, 0.8151], ["O", 0.6616, 0.8248, 0.6525], ["Y", 0.1286, 0.4514, 0.8719], ["O", 0.1615, 0.3438, 0.6545], ["Sm", 0.629, 0.7223, 0.8685], ["O", 0.3595, 0.374, 0.7105], ["O", 0.2112, 0.3787, 0.9587], ["O", 0.853, 0.8497, 0.7546], ["O", 0.7568, 0.9504, 0.7103], ["O", 0.3712, 0.6668, 0.7626], ["O", 0.495, 0.0135, 0.6494], ["O", 0.3227, 0.3909, 0.7718], ["O", 0.8224, 0.6515, 0.9591], ["O", 0.1495, 0.8293, 0.9623], ["O", 0.3472, 0.2101, 0.8213], ["Sm", 0.0688, 0.8993, 0.7441], ["O", 0.9829, 0.81, 0.9045], ["O", 0.1639, 0.515, 0.7039], ["O", 0.1798, 0.8539, 0.6528], ["O", 0.5731, 0.7938, 0.8258], ["O", 0.5196, 0.0389, 0.8553], ["O", 0.1876, 0.0393, 0.7076], ["O", 0.6259, 0.627, 0.9096], ["O", 0.6594, 0.826, 0.9584], ["O", 0.5124, 0.5137, 0.6522], ["O", 0.5249, 0.0019, 0.9605], ["Y", 0.4239, 0.5831, 0.8083], ["O", 0.5134, 0.2898, 0.8948], ["Sm", 0.898, 0.077, 0.7501], ["Y", 0.1284, 0.152, 0.6782], ["O", 0.6074, 0.5995, 0.7851], ["O", 0.0377, 0.0181, 0.8225], ["O", 0.666, 0.0283, 0.7671], ["O", 0.5182, 0.4976, 0.8417], ["Y", 0.6498, 0.9944, 0.6733], ["Sm", 0.4134, 0.5586, 0.9341], ["Sm", 0.3223, 0.1988, 0.7427], ["O", 0.4814, 0.1977, 0.708], ["O", 0.8765, 0.1696, 0.9574], ["O", 0.4988, 0.9583, 0.7114], ["O", 0.8068, 0.523, 0.7855], ["O", 0.5403, 0.6747, 0.7091], ["Sm", 0.1799, 0.6842, 0.9392], ["O", 0.8125, 0.4561, 0.8971], ["Y", 0.6755, 0.4861, 0.931], ["O", 0.3194, 0.1485, 0.9576], ["Y", 0.7521, 0.772, 0.689], ["Y", 0.5569, 0.8377, 0.7392], ["Y", 0.6109, 0.9367, 0.9249], ["O", 0.9837, 0.293, 0.8998], ["O", 0.1539, 0.6447, 0.8912], ["O", 0.8324, 0.7326, 0.8471], ["O", 0.5432, 0.321, 0.7597]]}, "structure_after_r2scan": {"lattice_angstrom": [[9.567, 5.524, 0.0], [-9.567, 5.524, 0.0], [0.0, 0.0, 45.803]], "sites_fractional": [["Ga", 0.9977, 0.4993, 0.6119], ["Ga", 0.1679, 0.8382, 0.6121], ["Ga", 0.9868, 0.9883, 0.6144], ["Ga", 0.163, 0.3329, 0.6136], ["Ga", 0.3325, 0.672, 0.613], ["Ga", 0.3321, 0.1681, 0.6146], ["Ga", 0.5049, 0.5013, 0.6129], ["Ga", 0.6619, 0.8336, 0.6105], ["Ga", 0.4967, 0.0022, 0.6102], ["Ga", 0.6675, 0.3286, 0.6134], ["Ga", 0.833, 0.6648, 0.6035], ["Ga", 0.8317, 0.1647, 0.6122], ["N", 0.164, 0.6678, 0.5985], ["N", 0.331, 0.0045, 0.5976], ["N", 0.1596, 0.1615, 0.6008], ["N", 0.3345, 0.5011, 0.6002], ["N", 0.4963, 0.8338, 0.5972], ["N", 0.5002, 0.3328, 0.5993], ["N", 0.6667, 0.6679, 0.5974], ["N", 0.8305, 0.9982, 0.5978], ["N", 0.6677, 0.1662, 0.5975], ["N", 0.8311, 0.4972, 0.5975], ["N", 0.9991, 0.8329, 0.5975], ["N", 0.9984, 0.3332, 0.5986], ["Ga", 0.1667, 0.667, 0.5561], ["Ga", 0.3333, 0.0014, 0.5557], ["Ga", 0.1659, 0.1659, 0.5573], ["Ga", 0.3331, 0.5001, 0.5568], ["Ga", 0.4989, 0.8334, 0.5554], ["Ga", 0.4997, 0.3325, 0.5566], ["Ga", 0.6646, 0.6667, 0.5546], ["Ga", 0.8337, 0.0005, 0.5558], ["Ga", 0.6672, 0.1666, 0.5556], ["Ga", 0.8329, 0.4972, 0.5548], ["Ga", 0.0023, 0.8359, 0.5548], ["Ga", 1.0, 0.3329, 0.5561], ["N", 0.0, 0.5, 0.5419], ["N", 0.1667, 0.8333, 0.5419], ["N", 0.0, 0.0, 0.5419], ["N", 0.1667, 0.3333, 0.5419], ["N", 0.3333, 0.6667, 0.5419], ["N", 0.3333, 0.1667, 0.5419], ["N", 0.5, 0.5, 0.5419], ["N", 0.6667, 0.8333, 0.5419], ["N", 0.5, 0.0, 0.5419], ["N", 0.6667, 0.3333, 0.5419], ["N", 0.8333, 0.6667, 0.5419], ["N", 0.8333, 0.1667, 0.5419], ["Ga", 0.0, 0.5, 0.4992], ["Ga", 0.1667, 0.8333, 0.4992], ["Ga", 0.0, 0.0, 0.4992], ["Ga", 0.1667, 0.3333, 0.4992], ["Ga", 0.3333, 0.6667, 0.4992], ["Ga", 0.3333, 0.1667, 0.4992], ["Ga", 0.5, 0.5, 0.4992], ["Ga", 0.6667, 0.8333, 0.4992], ["Ga", 0.5, 0.0, 0.4992], ["Ga", 0.6667, 0.3333, 0.4992], ["Ga", 0.8333, 0.6667, 0.4992], ["Ga", 0.8333, 0.1667, 0.4992], ["N", 0.1667, 0.6667, 0.4852], ["N", 0.3333, 1.0, 0.4852], ["N", 0.1667, 0.1667, 0.4852], ["N", 0.3333, 0.5, 0.4852], ["N", 0.5, 0.8333, 0.4852], ["N", 0.5, 0.3333, 0.4852], ["N", 0.6667, 0.6667, 0.4852], ["N", 0.8333, 1.0, 0.4852], ["N", 0.6667, 0.1667, 0.4852], ["N", 0.8333, 0.5, 0.4852], ["N", 0.0, 0.8333, 0.4852], ["N", 1.0, 0.3333, 0.4852], ["Ga", 0.1667, 0.6667, 0.4425], ["Ga", 0.3333, 1.0, 0.4425], ["Ga", 0.1667, 0.1667, 0.4425], ["Ga", 0.3333, 0.5, 0.4425], ["Ga", 0.5, 0.8333, 0.4425], ["Ga", 0.5, 0.3333, 0.4425], ["Ga", 0.6667, 0.6667, 0.4425], ["Ga", 0.8333, 1.0, 0.4425], ["Ga", 0.6667, 0.1667, 0.4425], ["Ga", 0.8333, 0.5, 0.4425], ["Ga", 0.0, 0.8333, 0.4425], ["Ga", 1.0, 0.3333, 0.4425], ["N", 0.0, 0.5, 0.4285], ["N", 0.1667, 0.8333, 0.4285], ["N", 0.0, 0.0, 0.4285], ["N", 0.1667, 0.3333, 0.4285], ["N", 0.3333, 0.6667, 0.4285], ["N", 0.3333, 0.1667, 0.4285], ["N", 0.5, 0.5, 0.4285], ["N", 0.6667, 0.8333, 0.4285], ["N", 0.5, 0.0, 0.4285], ["N", 0.6667, 0.3333, 0.4285], ["N", 0.8333, 0.6667, 0.4285], ["N", 0.8333, 0.1667, 0.4285], ["Ga", 0.0, 0.5, 0.3858], ["Ga", 0.1667, 0.8333, 0.3858], ["Ga", 0.0, 0.0, 0.3858], ["Ga", 0.1667, 0.3333, 0.3858], ["Ga", 0.3333, 0.6667, 0.3858], ["Ga", 0.3333, 0.1667, 0.3858], ["Ga", 0.5, 0.5, 0.3858], ["Ga", 0.6667, 0.8333, 0.3858], ["Ga", 0.5, 0.0, 0.3858], ["Ga", 0.6667, 0.3333, 0.3858], ["Ga", 0.8333, 0.6667, 0.3858], ["Ga", 0.8333, 0.1667, 0.3858], ["N", 0.1667, 0.6667, 0.3718], ["N", 0.3333, 1.0, 0.3718], ["N", 0.1667, 0.1667, 0.3718], ["N", 0.3333, 0.5, 0.3718], ["N", 0.5, 0.8333, 0.3718], ["N", 0.5, 0.3333, 0.3718], ["N", 0.6667, 0.6667, 0.3718], ["N", 0.8333, 1.0, 0.3718], ["N", 0.6667, 0.1667, 0.3718], ["N", 0.8333, 0.5, 0.3718], ["N", 0.0, 0.8333, 0.3718], ["N", 1.0, 0.3333, 0.3718], ["H", 0.3333, 1.0, 0.3495], ["H", 0.1667, 0.1667, 0.3495], ["H", 0.3333, 0.5, 0.3495], ["H", 0.5, 0.8333, 0.3495], ["H", 0.6667, 0.6667, 0.3495], ["H", 0.6667, 0.1667, 0.3495], ["H", 0.8333, 0.5, 0.3495], ["H", 0.0, 0.8333, 0.3495], ["H", 1.0, 0.3333, 0.3495], ["Ga", 0.9958, 0.4981, 0.0008], ["Ga", 0.1671, 0.8317, 0.0028], ["Ga", 0.0034, 0.0016, 0.9983], ["Ga", 0.1736, 0.345, 0.9991], ["Ga", 0.3402, 0.6715, 0.0005], ["Ga", 0.3274, 0.1638, 0.9987], ["Ga", 0.5066, 0.4943, 0.0003], ["Ga", 0.6621, 0.8313, 0.0], ["Ga", 0.5017, 0.0041, 0.0019], ["Ga", 0.6688, 0.331, 0.001], ["Ga", 0.8365, 0.6734, 0.002], ["Ga", 0.8439, 0.1632, 0.9998], ["N", 0.168, 0.6625, 0.0143], ["N", 0.3325, 0.0018, 0.0148], ["N", 0.1658, 0.1718, 0.0129], ["N", 0.3433, 0.5055, 0.0138], ["N", 0.5013, 0.8372, 0.0151], ["N", 0.4985, 0.3247, 0.0142], ["N", 0.6654, 0.6668, 0.0145], ["N", 0.8342, 0.9935, 0.0137], ["N", 0.6768, 0.1682, 0.014], ["N", 0.8319, 0.5022, 0.0145], ["N", 0.0037, 0.8387, 0.0151], ["N", 0.0039, 0.3358, 0.0143], ["Ga", 0.167, 0.6656, 0.0568], ["Ga", 0.3334, 0.0011, 0.0569], ["Ga", 0.1663, 0.1673, 0.0558], ["Ga", 0.3347, 0.5006, 0.0563], ["Ga", 0.5003, 0.8337, 0.0571], ["Ga", 0.4993, 0.3317, 0.0566], ["Ga", 0.6659, 0.6668, 0.0567], ["Ga", 0.8336, 0.9988, 0.0563], ["Ga", 0.6688, 0.1671, 0.0565], ["Ga", 0.8331, 0.5003, 0.0569], ["Ga", 0.0003, 0.8348, 0.0571], ["Ga", 0.0007, 0.3335, 0.0565], ["N", 0.0, 0.5, 0.0707], ["N", 0.1667, 0.8333, 0.0707], ["N", 0.0, 0.0, 0.0707], ["N", 0.1667, 0.3333, 0.0707], ["N", 0.3333, 0.6667, 0.0707], ["N", 0.3333, 0.1667, 0.0707], ["N", 0.5, 0.5, 0.0707], ["N", 0.6667, 0.8333, 0.0707], ["N", 0.5, 0.0, 0.0707], ["N", 0.6667, 0.3333, 0.0707], ["N", 0.8333, 0.6667, 0.0707], ["N", 0.8333, 0.1667, 0.0707], ["Ga", 0.0, 0.5, 0.1134], ["Ga", 0.1667, 0.8333, 0.1134], ["Ga", 0.0, 0.0, 0.1134], ["Ga", 0.1667, 0.3333, 0.1134], ["Ga", 0.3333, 0.6667, 0.1134], ["Ga", 0.3333, 0.1667, 0.1134], ["Ga", 0.5, 0.5, 0.1134], ["Ga", 0.6667, 0.8333, 0.1134], ["Ga", 0.5, 0.0, 0.1134], ["Ga", 0.6667, 0.3333, 0.1134], ["Ga", 0.8333, 0.6667, 0.1134], ["Ga", 0.8333, 0.1667, 0.1134], ["N", 0.1667, 0.6667, 0.1274], ["N", 0.3333, 1.0, 0.1274], ["N", 0.1667, 0.1667, 0.1274], ["N", 0.3333, 0.5, 0.1274], ["N", 0.5, 0.8333, 0.1274], ["N", 0.5, 0.3333, 0.1274], ["N", 0.6667, 0.6667, 0.1274], ["N", 0.8333, 1.0, 0.1274], ["N", 0.6667, 0.1667, 0.1274], ["N", 0.8333, 0.5, 0.1274], ["N", 0.0, 0.8333, 0.1274], ["N", 1.0, 0.3333, 0.1274], ["Ga", 0.1667, 0.6667, 0.1701], ["Ga", 0.3333, 1.0, 0.1701], ["Ga", 0.1667, 0.1667, 0.1701], ["Ga", 0.3333, 0.5, 0.1701], ["Ga", 0.5, 0.8333, 0.1701], ["Ga", 0.5, 0.3333, 0.1701], ["Ga", 0.6667, 0.6667, 0.1701], ["Ga", 0.8333, 1.0, 0.1701], ["Ga", 0.6667, 0.1667, 0.1701], ["Ga", 0.8333, 0.5, 0.1701], ["Ga", 0.0, 0.8333, 0.1701], ["Ga", 1.0, 0.3333, 0.1701], ["N", 0.0, 0.5, 0.1841], ["N", 0.1667, 0.8333, 0.1841], ["N", 0.0, 0.0, 0.1841], ["N", 0.1667, 0.3333, 0.1841], ["N", 0.3333, 0.6667, 0.1841], ["N", 0.3333, 0.1667, 0.1841], ["N", 0.5, 0.5, 0.1841], ["N", 0.6667, 0.8333, 0.1841], ["N", 0.5, 0.0, 0.1841], ["N", 0.6667, 0.3333, 0.1841], ["N", 0.8333, 0.6667, 0.1841], ["N", 0.8333, 0.1667, 0.1841], ["Ga", 0.0, 0.5, 0.2268], ["Ga", 0.1667, 0.8333, 0.2268], ["Ga", 0.0, 0.0, 0.2268], ["Ga", 0.1667, 0.3333, 0.2268], ["Ga", 0.3333, 0.6667, 0.2268], ["Ga", 0.3333, 0.1667, 0.2268], ["Ga", 0.5, 0.5, 0.2268], ["Ga", 0.6667, 0.8333, 0.2268], ["Ga", 0.5, 0.0, 0.2268], ["Ga", 0.6667, 0.3333, 0.2268], ["Ga", 0.8333, 0.6667, 0.2268], ["Ga", 0.8333, 0.1667, 0.2268], ["N", 0.1667, 0.6667, 0.2408], ["N", 0.3333, 1.0, 0.2408], ["N", 0.1667, 0.1667, 0.2408], ["N", 0.3333, 0.5, 0.2408], ["N", 0.5, 0.8333, 0.2408], ["N", 0.5, 0.3333, 0.2408], ["N", 0.6667, 0.6667, 0.2408], ["N", 0.8333, 1.0, 0.2408], ["N", 0.6667, 0.1667, 0.2408], ["N", 0.8333, 0.5, 0.2408], ["N", 0.0, 0.8333, 0.2408], ["N", 1.0, 0.3333, 0.2408], ["H", 0.3333, 1.0, 0.2631], ["H", 0.1667, 0.1667, 0.2631], ["H", 0.3333, 0.5, 0.2631], ["H", 0.5, 0.8333, 0.2631], ["H", 0.6667, 0.6667, 0.2631], ["H", 0.6667, 0.1667, 0.2631], ["H", 0.8333, 0.5, 0.2631], ["H", 0.0, 0.8333, 0.2631], ["H", 1.0, 0.3333, 0.2631], ["O", 0.3343, 0.9113, 0.913], ["O", 0.6463, 0.1221, 0.9109], ["Sm", 0.1281, 0.2049, 0.8059], ["Sm", 0.3437, 0.0044, 0.683], ["O", 0.2158, 0.3963, 0.8346], ["Sm", 0.8246, 0.7305, 0.8004], ["O", 0.5264, 0.4709, 0.9609], ["Y", 0.8814, 0.5175, 0.7404], ["O", 0.1376, 0.8398, 0.8545], ["O", 0.675, 0.3274, 0.9601], ["O", 0.8103, 0.3015, 0.7254], ["Y", 0.1617, 0.417, 0.7466], ["O", 0.3358, 0.0021, 0.7616], ["O", 0.8303, 0.1505, 0.6523], ["O", 0.0436, 0.7852, 0.7799], ["O", 0.3562, 0.6931, 0.9595], ["O", 0.954, 0.9483, 0.654], ["O", 0.3338, 0.1825, 0.6553], ["O", 0.4484, 0.7331, 0.895], ["Sm", 0.5771, 0.1427, 0.7458], ["O", 0.0843, 0.0715, 0.7632], ["O", 0.1498, 0.1002, 0.8929], ["O", 0.7951, 0.9064, 0.8868], ["O", 0.04, 0.2202, 0.7136], ["O", 0.976, 0.4907, 0.9605], ["Sm", 0.1388, 0.671, 0.6766], ["O", 0.0154, 0.0025, 0.957], ["Sm", 0.2344, 0.7527, 0.7629], ["Sm", 0.8144, 0.8492, 0.9334], ["Y", 0.3245, 0.824, 0.8706], ["O", 0.3257, 0.8235, 0.8095], ["O", 0.6669, 0.2336, 0.8153], ["O", 0.9815, 0.257, 0.7808], ["Sm", 0.5505, 0.5192, 0.7424], ["O", 0.688, 0.3319, 0.6524], ["O", 0.0577, 0.5235, 0.7665], ["O", 0.9857, 0.4985, 0.652], ["Sm", 0.946, 0.323, 0.6835], ["Y", 0.9815, 0.9217, 0.8675], ["O", 0.2757, 0.3963, 0.8995], ["O", 0.7322, 0.5587, 0.7098], ["Y", 0.5531, 0.9568, 0.8135], ["Y", 0.6636, 0.2255, 0.8696], ["O", 0.0706, 0.7122, 0.7213], ["Sm", 0.3518, 0.5215, 0.6779], ["Sm", 0.8412, 0.29, 0.9343], ["O", 0.3225, 0.6807, 0.6528], ["O", 0.9396, 0.4315, 0.8463], ["Sm", 0.4888, 0.1798, 0.934], ["Y", 0.3426, 0.2921, 0.8676], ["Sm", 0.1594, 0.9483, 0.9293], ["Y", 0.1015, 0.2148, 0.9314], ["Y", 0.5601, 0.3636, 0.8073], ["Y", 0.945, 0.6152, 0.8721], ["Y", 0.893, 0.3804, 0.8022], ["Y", 0.5604, 0.3662, 0.6795], ["Sm", 0.208, 0.9525, 0.8117], ["O", 0.6428, 0.8209, 0.65], ["Y", 0.1136, 0.4242, 0.8726], ["O", 0.155, 0.333, 0.654], ["Sm", 0.6186, 0.7042, 0.8682], ["O", 0.3683, 0.3739, 0.7112], ["O", 0.2055, 0.3893, 0.9597], ["O", 0.7931, 0.8234, 0.7552], ["O", 0.7642, 0.94, 0.7062], ["O", 0.3766, 0.6499, 0.7602], ["O", 0.4913, 0.0098, 0.6495], ["O", 0.2999, 0.3691, 0.7736], ["O", 0.8362, 0.6958, 0.9627], ["O", 0.1516, 0.8091, 0.9636], ["O", 0.3286, 0.1901, 0.821], ["Sm", 0.0113, 0.8696, 0.7387], ["O", 0.9635, 0.7735, 0.9061], ["O", 0.1633, 0.5104, 0.704], ["O", 0.1676, 0.8548, 0.6514], ["O", 0.5618, 0.7723, 0.824], ["O", 0.519, 0.0078, 0.8557], ["O", 0.1702, 0.0265, 0.7073], ["O", 0.6357, 0.6257, 0.912], ["O", 0.6388, 0.8297, 0.9596], ["O", 0.5406, 0.5247, 0.6528], ["O", 0.5016, 0.0228, 0.9629], ["Y", 0.4067, 0.5619, 0.808], ["O", 0.499, 0.2564, 0.8862], ["Sm", 0.8845, 0.078, 0.7485], ["Y", 0.1158, 0.1348, 0.6757], ["O", 0.592, 0.5716, 0.7887], ["O", 0.0057, 0.9765, 0.8212], ["O", 0.659, 0.0084, 0.768], ["O", 0.4992, 0.4775, 0.8423], ["Y", 0.643, 0.9869, 0.6739], ["Sm", 0.4182, 0.5519, 0.9336], ["Sm", 0.3043, 0.1883, 0.7434], ["O", 0.4806, 0.1914, 0.7085], ["O", 0.8923, 0.159, 0.9611], ["O", 0.4915, 0.9363, 0.7129], ["O", 0.7998, 0.5061, 0.7849], ["O", 0.5445, 0.6677, 0.7062], ["Sm", 0.162, 0.651, 0.9383], ["O", 0.8008, 0.4343, 0.8995], ["Y", 0.7276, 0.5241, 0.9356], ["O", 0.3009, 0.1477, 0.958], ["Y", 0.7365, 0.7515, 0.6814], ["Y", 0.5728, 0.8216, 0.7393], ["Y", 0.5298, 0.9048, 0.9296], ["O", 0.9808, 0.2694, 0.9019], ["O", 0.1405, 0.6197, 0.8886], ["O", 0.8215, 0.6983, 0.8484], ["O", 0.5314, 0.3142, 0.761]]}, "definitions": "The barrier for holes is the channel's valence edge less the insulator's, and that for electrons is the insulator's conduction edge less the channel's. By our own rule, the glass's valence edge passes over one filled level for every 20 anions, which in oxides usually puts it 0.2 to 0.7 eV under the highest, and with nitrogen can put it further. Its conduction edge passes over up to as many empty levels that are spread over fewer than ten atoms.", "run_times": ["r²SCAN and HSE06 on the channel's crystal in our DFT code (4 atoms): 11 s on 16 vCPUs (Intel Xeon).", "melt, quench and vibrations of the glass with PET-MAD, 6 runs (95 atoms): 977 to 1,296 s each on 4 vCPUs (AMD EPYC, Intel Xeon).", "r²SCAN relaxation of the glass in our DFT code, 6 runs (95 atoms): 99 to 874 s each on 16 vCPUs (AMD EPYC, Intel Xeon).", "levels of the glass in our DFT code, once with HSE06 and twice with dielectric-dependent PBE0, 6 runs (95 atoms): 330 to 660 s each on 16 vCPUs (Intel Xeon).", "melt and quench of the insulator on the channel with PET-MAD, 10 runs (277 atoms): 821 to 1,346 s each on 16 vCPUs (AMD EPYC).", "r²SCAN relaxation of the stack in our DFT code, 10 runs (367 atoms): 501 to 1,569 s each on 16 vCPUs (AMD EPYC, Intel Xeon)."]}